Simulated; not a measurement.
{"formula": "C10H8Er2N4O14S", "space_group": "C2/c", "property": "relaxed structure and formation energy", "method": {"name": "r²SCAN+rVV10", "program": "our DFT code", "known_error": "On molecular and organic crystals with hydrogen in our tests, none with a Hubbard U, it put 14 formation energies 0.1 eV per atom below their measured enthalpies, and made volumes 5% too small, on average. Its competing phases and elements may have used any of our builds. Put on one zero, their energies agreed within 0.13 meV per atom in nine of ten, but about one magnetic run in fifty ended in another state."}, "notes": ["The hull is built from a list of measured and predicted phases of these elements, in the same method. Most of those were relaxed by a learned potential and then loosely by DFT, which in a few left the potential's cell as it was.", "The formation energy leaves out zero-point energy, which matters with so much hydrogen, and in our tests those of compounds rich in N–H bonds lay 0.06 to 0.19 eV per atom below their measured enthalpies.", "An organic compound can lie far above the hull and still keep, since its bonds change only over high barriers.", "The groups are judged by their atoms' distances, and leave out bonds to metals.", "A label such as C1 counts that element's sites, in the structure's order.", "Our list of phases has no other structure of this formula, so none was compared.", "Er is calculated as trivalent, with its 4f electrons held in the core, so their moment and levels are left out. Its PAW file is pslibrary's, regenerated with an added f projector that was set by agreement with VASP.", "Holding 4f in the core leaves false steps in formation energy from one lanthanide to the next. In our tests against measurement, and relative to La₂O₃, the sesquioxides in plain r²SCAN are bound too weakly by 0.4 eV for each Pr, 0.25 for Nd and 0.1 for Sm, and too strongly by up to 0.1 for Tb to Er and 0.2 for Tm. Gd's and Lu's, with 4f in the valence, are 0.15 and 0.2 too weak on that scale. The steps are smaller in alloys. The energy above the hull mostly cancels these steps. A frozen 4f shell overstates the lanthanides' contraction. In our r²SCAN tests against measured cells, insulators' volumes were typically 2% too large with Pr or Nd and 1 to 2% too small with Dy to Tm, against 0.5% too large with Y, La or Lu.", "The gap in r²SCAN+rVV10 is usually too narrow, but the 4f levels that are left out, above all Pr's and Tb's, can really lie inside a wide gap, and make the real one narrower still."], "values": {"formation_energy_eV_per_atom": -1.204, "energy_above_hull_meV_per_atom": 98, "band_gap_eV": 3.76, "gap_is_direct": true, "least_direct_gap_eV": 3.76, "density_g_per_cm3": 3.09, "volume_Å3_per_atom": 10.68, "magnetic_order_without_4f_moments": "none", "covalent_groups_of_non_metals_per_formula_unit": {"C5H2N2O4": 2, "SO4": 1, "H2O": 2}, "dimensions_of_bonding": 2, "is_polar": false, "nearest_neighbours_Å": {"O–H": 0.97, "N–H": 1.02, "C–H": 1.08, "C–O": 1.24, "C–N": 1.32, "O–S": 1.48, "Er–O": 2.26}, "neighbours": {"Er": "7 O at 2.26 to 2.41 Å and 1 N at 2.53 Å", "C1": "1 H at 1.08 Å and 2 N at 1.32 and 1.35 Å (N–C–N 111°)", "C2 and C3": "1 N at 1.37 Å and 2 C at 1.39 to 1.48 Å", "C4 and C5": "2 O at 1.24 to 1.27 Å (122 to 123° apart) and 1 C at 1.47 to 1.48 Å", "O1 and O2": "1 S at 1.48 to 1.49 Å and 1 Er at 2.34 to 2.41 Å", "O3, O4, O5 and O6": "1 C at 1.24 to 1.27 Å and 1 Er at 2.26 to 2.30 Å", "O7": "2 H at 0.97 and 0.99 Å (103° apart) and 1 Er at 2.27 Å", "N1": "1 H at 1.02 Å and 2 C at 1.35 and 1.37 Å (C–N–C 109°)", "N2": "2 C at 1.32 and 1.37 Å (106° apart) and 1 Er at 2.53 Å", "H1": "1 C at 1.08 Å", "H2": "1 N at 1.02 Å, facing 1 O at 1.90 Å (N–H···O 153°)", "H3": "1 O at 0.99 Å, facing 1 O at 1.65 Å (O–H···O 166°)", "H4": "1 O at 0.97 Å, facing 1 O at 2.17 Å (O–H···O 127°)", "S": "4 O (2 at 1.48 and 2 at 1.49 Å)"}, "lowest_mixture_of_other_formulas": [{"formula": "Er2(CO3)3", "space_group": "I2_13", "share_of_atoms": 0.359, "formation_energy_eV_per_atom": -2.482, "structure_is_by_analogy": true}, {"formula": "(NH4)2SO4", "space_group": "Pna2_1", "share_of_atoms": 0.288, "formation_energy_eV_per_atom": -0.92, "structure_is_from": "the Materials Project"}, {"formula": "C3H3O3N3", "space_group": "C2/c", "share_of_atoms": 0.205, "formation_energy_eV_per_atom": -0.711, "structure_is_from": "the Materials Project"}, {"formula": "C", "share_of_atoms": 0.128}, {"formula": "N2", "space_group": "P4_2/mnm", "share_of_atoms": 0.013, "formation_energy_eV_per_atom": -0.047, "structure_is_from": "the Materials Project"}, {"formula": "S", "share_of_atoms": 0.006}], "energy_above_that_mixture_meV_per_atom": 98}, "structure": {"cell": {"a": 20.683, "b": 6.544, "c": 12.877, "beta": 107.04}, "sites": [["Er", "8f", 0.1476, 0.0783, 0.2892], ["C", "8f", 0.0836, 0.4825, 0.0935], ["C", "8f", 0.1259, 0.3877, 0.9625], ["C", "8f", 0.132, 0.2319, 0.0376], ["C", "8f", 0.1545, 0.4129, 0.8707], ["C", "8f", 0.163, 0.0276, 0.0477], ["O", "8f", 0.0429, 0.0921, 0.7007], ["O", "8f", 0.0482, 0.1624, 0.3319], ["O", "8f", 0.1639, 0.4093, 0.341], ["O", "8f", 0.1703, 0.256, 0.8277], ["O", "8f", 0.1709, 0.058, 0.6395], ["O", "8f", 0.1794, 0.057, 0.4726], ["O", "8f", 0.2385, 0.4023, 0.6787], ["N", "8f", 0.0948, 0.4569, 0.5004], ["N", "8f", 0.1065, 0.2947, 0.1194], ["H", "8f", 0.0599, 0.4204, 0.6396], ["H", "8f", 0.0803, 0.3226, 0.4602], ["H", "8f", 0.2134, 0.2738, 0.6525], ["H", "8f", 0.2203, 0.4465, 0.7364], ["S", "4e", 0, 0.0319, 0.25]], "relaxed_in": "r²SCAN+rVV10", "before_relaxation": {"source": "a measured one from the Crystallography Open Database", "space_group": "C2/c", "cell": {"a": 21.143, "b": 6.593, "c": 12.948, "beta": 106.24}, "sites": [["Er", "8f", 0.1452, 0.0782, 0.285], ["C", "8f", 0.0841, 0.4809, 0.0916], ["C", "8f", 0.1247, 0.3849, 0.9601], ["C", "8f", 0.1311, 0.2325, 0.0344], ["C", "8f", 0.1518, 0.4133, 0.8667], ["C", "8f", 0.1618, 0.0287, 0.0445], ["O", "8f", 0.042, 0.0907, 0.7002], ["O", "8f", 0.0467, 0.1583, 0.3294], ["O", "8f", 0.16, 0.4101, 0.3394], ["O", "8f", 0.1681, 0.2588, 0.8222], ["O", "8f", 0.1707, 0.0551, 0.6358], ["O", "8f", 0.1764, 0.0559, 0.4686], ["O", "8f", 0.2419, 0.398, 0.6806], ["N", "8f", 0.0941, 0.4604, 0.4983], ["N", "8f", 0.1063, 0.2941, 0.1172], ["H", "8f", 0.0638, 0.4376, 0.6338], ["H", "8f", 0.092, 0.339, 0.474], ["H", "8f", 0.22, 0.299, 0.644], ["H", "8f", 0.23, 0.408, 0.739], ["S", "4e", 0, 0.0318, 0.25]]}}, "measured": ["Measured at 173 K: a = 21.143 Å, b = 6.593 Å, c = 12.948 Å and β = 106.24° (Lu et al., Crystal Growth & Design, 2012; COD 4506356). The relaxed volume is 3.8% smaller. In the measured cell, the relaxed fractional coordinates put every atom but H within 0.08 Å of its measured place, and every H within 0.33 Å. A measured place of H is often rough, above all where it was found with X-rays, which hardly see H and put it too near the atom that it is bonded to."], "notes_on_the_results": {"notes": ["DFT reaches this structure both by itself and after a learned potential has taken the relaxation's first steps. No distortion of lower symmetry was looked for, except any that an order of spins or orbitals brings, so the crystal may be unstable against one.", "Through its 7 O and 1 N, Er shares an edge with 1 S. Through its 4 O, S shares edges with 2 Er. That count leaves out C.", "The strongest bonds, judged by their lengths, form layers, and the shortest contact between those is O–H at 1.65 Å. Between atoms other than H it is O–O at 2.62 Å.", "The formation energy is relative to hcp Er (taken without spin, though weak 5d moments would lower that metal by about 20 meV per atom in r²SCAN with 4f frozen), graphite, O₂ molecules, N₂ molecules, H₂ molecules and orthorhombic S₈.", "No moments survive from a start with parallel spins.", "The band gap is direct, at the zone-boundary point k = (1, 0, 0). Here k is in the reciprocal axes of the conventional cell."]}, "run_times": {"relaxation_and_ground_state": ["The learned potential PET-OMat, first guess at the structure, which DFT may not use (78 atoms): 30 s on 4 vCPUs (AMD EPYC).", "Our DFT code, r²SCAN+rVV10 single point, 2 runs (78 atoms, spin-polarised): 17 s (12 k-points) and 25 s (16 k-points) on 16 vCPUs (AMD EPYC).", "Our DFT code, r²SCAN+rVV10 relaxation, 5 runs (78 atoms): from 19 s (16 k-points, 2 steps) to 46 s (12 k-points, 13 steps) on 16 vCPUs (AMD EPYC), summing to 2.4 min.", "Our DFT code, r²SCAN+rVV10 single point with band energies, 2 runs (78 atoms, 16 k-points): 20 s (bands at 11 k-points) and 30 s (bands at 44 k-points) on 16 vCPUs (AMD EPYC).", "Together these used 65 vCPU-minutes."]}}